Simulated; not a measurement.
{"formula": "CaBe2N2", "space_group": "I4/mcm", "property": "lattice thermal conductivity", "of": {"temperature_K": 300}, "method": {"name": "the phonons' Boltzmann equation with three-phonon, four-phonon and isotope scattering, and wave-like tunnelling between branches, on forces from r²SCAN", "program": "Our DFT code, phono3py 4.13 and FourPhonon 1.3, with our own scripts for the force constants", "known_error": "In our test of r²SCAN near 300 K on 44 crystals that are bonded in three dimensions, it lay typically 13% above single crystals' measured values and 50% above polycrystals', and one in ten was off by a factor of 2."}, "notes": ["The crystal is taken as perfectly ordered, and any mixing of its elements on one kind of site, as in a solid solution, would usually lower the conductivity, and greatly if their masses differ widely.", "The conductivity is a mean over directions, for the perfect lattice as it is at 0 K, whether or not that survives to this temperature.", "The force constants were fitted to the forces in 82 randomly displaced supercells, with Born charges found by perturbation theory in our DFT code with r²SCAN.", "The strongest bonds set the cubic forces' share, which says little of a loosely held atom.", "The carriers' medians are weighted by the heat that each mode carries, and that of the free path needn't be the product of the other two. These medians follow whichever modes still carry the heat, so more scattering can raise them.", "The carriers' speed along a direction is only its part that way, and the figures that name no direction are of the mean.", "Branches are counted from the lowest at each wavevector.", "The phonons' mesh has 1,134 wavevectors, and a listed mode's share of the heat is that of all its equivalent wavevectors together. The modes nearest Γ also stand for the longer waves that the mesh misses, so their shares, and those of the lowest frequencies, depend on the mesh. The four-phonon rates are sampled at random, so the lifetime and share of a mode that is scattered mostly that way can be far off.", "Tunnelling between branches is in the conductivity, and is left out of the shares of the heat and of the medians.", "The grains' walls are taken to scatter every phonon. The values by axis within one grain have the bulk crystal's tunnelling.", "Wavevectors q are in the reciprocal axes of the conventional cell.", "The remaining notes are on the crystal's structure and ground state.", "The gap in r²SCAN is typically 20 to 30% too narrow, by our tests."], "structure": {"cell": {"a": 5.534, "c": 6.843}, "sites": [["Ca", "4a", 0, 0, 0.25], ["Be", "8h", 0.1259, 0.6259, 0], ["N", "8h", 0.3305, 0.8305, 0]], "relaxed_in": "r²SCAN", "starting_structure": "a measured one from the Crystallography Open Database"}, "values": {"conductivity_W_per_m_K": 15, "conductivity_by_axis_W_per_m_K": {"a": 19, "b": 19, "c": 7.8}, "isotopically_pure_conductivity_W_per_m_K": 16, "conductivity_in_100_nm_grains_W_per_m_K": 13, "conductivity_by_axis_within_one_100_nm_grain_W_per_m_K": {"a": 16, "b": 16, "c": 6.6}, "frequency_below_which_heat_is_carried_in_100_nm_grains_cm-1": {"50%": 250, "90%": 588}, "percent_of_heat_by_the_lowest_three_branches_in_100_nm_grains": 32, "lattice_thermal_diffusivity_mm2_per_s": 6.4, "isochoric_heat_capacity_MJ_per_m3_K": 2.41, "heat_carriers": {"median_free_path_nm": 12, "median_speed_km_per_s": 5.0, "median_lifetime_ps": 3.0, "percent_of_heat_capacity_that_carries_half_the_heat": 6.8}, "heat_carriers_along_the_best_direction": {"median_speed_km_per_s": 4.8, "median_lifetime_ps": 2.9, "percent_of_heat_capacity_that_carries_half_the_heat": 3.5}, "heat_carriers_along_the_worst_direction": {"median_speed_km_per_s": 2.6, "median_lifetime_ps": 3.3, "percent_of_heat_capacity_that_carries_half_the_heat": 2.7}, "frequency_below_which_heat_is_carried_cm-1": {"50%": 226, "90%": 583}, "percent_of_heat_by_frequency_cm-1": {"0 to 100": 16, "100 to 200": 29, "200 to 300": 16, "300 to 400": 6, "400 to 500": 5, "500 to 600": 21, "600 to 700": 4, "over 700": 2}, "percent_of_heat_by_branch": {"1": 10, "2": 13, "3": 15, "4": 2, "5": 5, "6": 2, "7 to 30": 53}, "modes_that_carry_the_most_heat": [{"branch": 3, "at": "q = (1/9, 1/9, 0)", "equivalent_wavevectors": 4, "frequency_cm-1": 117, "speed_km_per_s": 11, "lifetime_ps": 13, "percent_of_heat": 2.4}, {"branch": 3, "at": "q = (1/9, 1/9, 1/7)", "equivalent_wavevectors": 8, "frequency_cm-1": 118, "speed_km_per_s": 10, "lifetime_ps": 7.7, "percent_of_heat": 2.0}, {"branch": 2, "at": "q = (1/9, 0, 0)", "equivalent_wavevectors": 4, "frequency_cm-1": 56, "speed_km_per_s": 8.1, "lifetime_ps": 17, "percent_of_heat": 1.9}, {"branch": 3, "at": "q = (1/9, 0, 0)", "equivalent_wavevectors": 4, "frequency_cm-1": 69, "speed_km_per_s": 10, "lifetime_ps": 9.0, "percent_of_heat": 1.5}, {"branch": 2, "at": "q = (1/9, 0, 1/7)", "equivalent_wavevectors": 8, "frequency_cm-1": 62, "speed_km_per_s": 7.3, "lifetime_ps": 9.3, "percent_of_heat": 1.5}, {"branch": 3, "at": "q = (1/9, 0, 1/7)", "equivalent_wavevectors": 8, "frequency_cm-1": 77, "speed_km_per_s": 8.7, "lifetime_ps": 6.1, "percent_of_heat": 1.4}, {"branch": 5, "at": "q = (2/9, 1/9, 1/7)", "equivalent_wavevectors": 16, "frequency_cm-1": 162, "speed_km_per_s": 6.9, "lifetime_ps": 5.3, "percent_of_heat": 1.1}, {"branch": 5, "at": "q = (2/9, 1/9, 0)", "equivalent_wavevectors": 8, "frequency_cm-1": 165, "speed_km_per_s": 8.7, "lifetime_ps": 6.2, "percent_of_heat": 1.1}], "heat_capacity_weighted_anharmonic_linewidth_percent_of_frequency": 1.1, "cubic_forces_at_classical_thermal_displacements_percent_of_harmonic": 14, "four_phonon_percent_of_heat_carrying_phonons_scattering": 16, "tunnelling_percent_of_conductivity": 3}, "ground_state": {"method": "r²SCAN", "program": "our DFT code", "energy_above_hull_meV_per_atom": 0, "magnetic_order": "none"}, "repeats": [{"of": "the phonons' Boltzmann equation", "report": ["Lattice thermal conductivity at 300 K: 15.5 W/(m K), as a mean over directions. phono3py solved the phonons' Boltzmann equation with three-phonon and isotope scattering, and FourPhonon's rates of four-phonon scattering. The force constants were fitted to the forces of VASP's r²SCAN in 82 randomly displaced supercells, with Born charges found by perturbation theory in our DFT code with r²SCAN. VASP repeated the displaced supercells, on our DFT code's structure, and its restoring forces differ by 1.9%. The whole fit was made again, to its forces alone.", "It is 19.3 in the plane of a and b, and 7.99 along c.", "The heat capacity is 2.42 MJ/(m³ K). In displacements as large as classical thermal motion's, the cubic forces are 14% of the harmonic ones. The strongest bonds set that figure, which says little of a loosely held atom. Over all the modes, most of which carry little heat, the phonons' widths are on average 1.1% of their frequencies. Four-phonon collisions make 15% of the scattering of those that carry the heat.", "Half of the heat is carried by phonons below 223 cm⁻¹, and nine tenths below 583, in a spectrum that reaches 1168. Half is carried by free paths of over 12 nm, in modes that hold 7.1% of the heat capacity. Half is carried by phonons that are faster than 5.0 km/s, and half by those that live longer than 3.0 ps. These medians follow whichever modes still carry the heat, so more scattering can raise them. Those figures are of the mean over directions. In the worst one, half of the heat is carried by modes that hold 2.7% of the heat capacity, and the carriers' velocities have a median component that way of 2.6 km/s, and their lifetimes a median of 3.3 ps. In the best, those are 3.6%, 4.7 km/s and 2.8 ps.", "It would be 22% higher without four-phonon scattering, 1% higher with one isotope of each element, and 2% lower by relaxation times, which treat every collision as resisting the flow. Tunnelling between modes gives 3% of it, or 0.47 W/(m K), which is left out of the shares of the heat above. Our own correction for the longest sound waves, which phono3py's mesh samples poorly, gives 6% of it. In grains of 100 nm, whose walls scatter every phonon, it is 12.9 W/(m K), or 83% as much. Tunnelling isn't calculated again for the mean values without four-phonon scattering, with one isotope of each element and in grains, but is held at 0.47 W/(m K).", "Any Born charges are our DFT code's, and the same programs solved the Boltzmann equation for both."], "run_times": {"this_calculation": ["phono3py and FourPhonon, phonon Boltzmann transport with three-phonon scattering and randomly sampled four-phonon processes, after a fit of force constants to given forces (10 atoms, 1,134 three-phonon q-points): 4.5 min on 16 vCPUs (Intel Xeon)."]}}], "notes_on_the_results": {"notes": ["The conductivity would be 22% higher without four-phonon scattering, and 2% lower in the relaxation-time approximation.", "Our own correction for the longest sound waves, which phono3py's mesh samples poorly, gives 5% of the conductivity.", "Tunnelling isn't calculated again for the mean values without four-phonon scattering, with one isotope of each element and in grains, but is held at 0.45 W/(m K).", "By the fitted force constants, the lowest optical mode at Γ is 146 cm⁻¹, moving the atoms mostly perpendicular to c, with 91% of its kinetic energy on Ca; and the lowest mode of the waves that double the cell, at q = (1/2, 1/2, 0), is 100 cm⁻¹, with 54% of its kinetic energy on Ca, 27% on N and 19% on Be.", "A separate calculation of its harmonic spectrum, by frozen waves, found no imaginary mode at its own wavevectors."]}, "run_times": {"this_property": ["Our DFT code, r²SCAN single point, 6 runs (50 atoms): from 9 s to 10 s (both of those: 12 k-points) on 16 vCPUs (AMD EPYC), summing to 57 s.", "Our DFT code, r²SCAN single point, 80 runs: from 6 s (30 atoms, 12 k-points) to 21 s (50 atoms, 9 k-points) on 4 vCPUs (AMD EPYC), summing to 20 min.", "Our DFT code, r²SCAN DFPT permittivity and Born charges with their ground state (10 atoms, 5×5×5 k-mesh, further k-points of its own for the field's response): 7 s on 4 vCPUs (AMD EPYC 9R45).", "phono3py and FourPhonon, phonon Boltzmann transport with three-phonon scattering and randomly sampled four-phonon processes, after a fit of force constants to given forces (10 atoms, 1,134 three-phonon q-points): 4.1 min on 16 vCPUs (Intel Xeon)."]}}